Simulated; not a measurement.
{"formula": "FeB2O4", "space_group": "P-1", "property": "Bader charges", "method": {"name": "r²SCAN+U (U = 2.5 eV on Fe), with Bader's analysis of the density", "program": "our DFT code", "known_error": "In our tests on over 100 crystals, our DFT code's and VASP's mean charges of an element differed by 0.01 e in the median, and by about 0.3 e at most, in perchlorates, where our DFT code's match a calculation with all the electrons."}, "notes": ["A Bader charge is not an oxidation state: in a salt it's usually smaller, and in an alloy it also counts how the atoms share the space.", "Our own script averages the atoms' charges, and gives any maximum of the density on a bond between two like atoms of a non-metal or metalloid to those atoms.", "The remaining notes are on the crystal's structure and ground state.", "In our tests on oxides, the gap in r²SCAN with a U missed measured ones by 0.5 eV on average, and was about as often too wide as too narrow.", "r²SCAN+U can choose the wrong magnetic order, or give one to a crystal that really has none.", "With a U, an order of the d orbitals can distort a crystal far more than it really does."], "caution": "The crystal's structure or ground state is in some doubt; see the notes after the results.", "structure": {"cell": {"a": 4.434, "b": 5.5, "c": 5.569, "alpha": 61.46, "beta": 74.77, "gamma": 74.45}, "sites": [["Fe", "2i", 0.245, 0.3428, 0.1626], ["B", "2i", 0.1225, 0.0789, 0.797], ["B", "2i", 0.379, 0.7047, 0.4184], ["O", "2i", 0.0211, 0.7976, 0.9957], ["O", "2i", 0.038, 0.7773, 0.4403], ["O", "2i", 0.4626, 0.0532, 0.728], ["O", "2i", 0.4785, 0.5084, 0.6975]], "relaxed_in": "r²SCAN+U (U = 2.5 eV on Fe)", "starting_structure": "a calculated one from the Materials Project"}, "values": {"mean_charges_e": {"Fe": 1.51, "B": 2.43, "O": -1.59}, "mean_basin_volumes_Å3": {"Fe": 9.4, "B": 1.2, "O": 11.2}}, "ground_state": {"method": "r²SCAN+U", "program": "our DFT code", "energy_above_hull_meV_per_atom": 17, "magnetic_order": "antiferromagnetic"}, "notes_on_the_results": {"notes": ["The remaining notes are on the crystal's structure and ground state.", "The crystal's relaxation began in space group C2/c with 14 atoms in the primitive cell, and didn't keep that symmetry.", "Against the structure on which the magnetic orders were first compared, the lowest one's relaxation strains the crystal by up to 1.3% and shifts atoms by up to 0.05 Å."]}, "run_times": {"this_property": ["Our DFT code, r²SCAN+U single point with Bader charges (28 atoms, 192 k-points, spin-polarised): 1.9 min on 16 vCPUs (AMD EPYC)."]}}